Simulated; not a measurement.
{"formula": "V4GaPN2", "space_group": "P-6m2", "property": "relaxed structure and formation energy", "method": {"name": "r²SCAN", "program": "dft", "known_error": "On magnetic metals in our tests, it missed measured formation enthalpies by 0.08 eV per atom and volumes by 2% on average. Its competing phases and elements may have used any of our builds. Put on one zero, their energies agreed within 0.13 meV per atom in nine of ten, but about one magnetic run in fifty ended in another state."}, "notes": ["A learned potential took the relaxation's first steps, and DFT finished it. No distortion of lower symmetry was looked for, except any that an order of spins or orbitals brings, so the crystal may be unstable against one.", "The hull is built from a list of measured and predicted phases of these elements, in the same method. Most of those were relaxed by a learned potential and then loosely by DFT, which in a few left the potential's cell as it was.", "In our tests the cohesive energies of 22 transition metals missed by 0.4 eV per atom on average, and a compound carries its elements' errors in proportion.", "The states at the Fermi level are averaged over about 0.1 eV.", "A label such as V1 counts that element's sites, in the structure's order.", "The formation energy is relative to bcc V, α-Ga, black P (measured enthalpies usually start from red P or else from white P, which lies higher) and N₂ molecules.", "Our list of phases has no other structure of this formula, so none was compared.", "r²SCAN can give a metal moments that are too large, or that the real one lacks, and can choose the wrong order."], "caution": "Some of these results are doubtful; see the notes after them.", "structure": {"cell": {"a": 2.974, "c": 11.824}, "sites": [["V", "2g", 0, 0, 0.3585], ["V", "2h", "1/3", "2/3", 0.1787], ["Ga", "1a", 0, 0, 0], ["P", "1d", "1/3", "2/3", 0.5], ["N", "2i", "2/3", "1/3", 0.2635]], "relaxed_in": "r²SCAN", "before_relaxation": {"source": "a calculated one from the Open Quantum Materials Database", "space_group": "P-6m2", "cell": {"a": 2.968, "c": 11.851}, "sites": [["V", "2g", 0, 0, 0.3568], ["V", "2h", "1/3", "2/3", 0.1779], ["Ga", "1a", 0, 0, 0], ["P", "1d", "1/3", "2/3", 0.5], ["N", "2i", "2/3", "1/3", 0.262]]}}, "values": {"formation_energy_eV_per_atom": -0.929, "energy_above_hull_meV_per_atom": 101, "cohesive_energy_eV_per_atom": 5.24, "band_gap_eV": 0.0, "states_at_fermi_level_per_eV_per_atom": 0.61, "unenhanced_sommerfeld_coefficient_mJ_per_K2_per_mol_of_atoms": 1.45, "density_g_per_cm3": 6.09, "volume_Å3_per_atom": 11.32, "magnetic_order": "antiferromagnetic", "kind_of_order_is_decided_in_this_method": true, "net_moment_μB_per_formula_unit": 0.0, "dimensions_of_bonding": 3, "is_polar": false, "nearest_neighbours_Å": {"V–N": 1.99, "V–P": 2.4, "V–Ga": 2.72}, "neighbours": {"V1": "3 N at 2.05 Å, 3 P at 2.40 Å and 10 V (3 at 2.73, 6 at 2.97 and 1 at 3.35 Å) [VN₃P₃ octahedron, angles 77 to 95°]", "V2": "3 N at 1.99 Å, 3 Ga at 2.72 Å and 9 V (3 at 2.73 and 6 at 2.97 Å)", "Ga": "6 V at 2.72 Å and 6 Ga at 2.97 Å [anticuboctahedron]", "P": "6 V at 2.40 Å", "N": "6 V (3 at 1.99 and 3 at 2.05 Å)"}, "lowest_mixture_of_other_formulas": [{"formula": "VN", "space_group": "P-6m2", "share_of_atoms": 0.5, "formation_energy_eV_per_atom": -1.355, "structure_is_from": "the Materials Project"}, {"formula": "V12P7", "space_group": "P-6", "share_of_atoms": 0.237, "formation_energy_eV_per_atom": -0.916, "structure_is_from": "the Materials Project"}, {"formula": "V2Ga5", "space_group": "P4/mbm", "share_of_atoms": 0.175, "formation_energy_eV_per_atom": -0.305, "structure_is_from": "the Materials Project"}, {"formula": "V4P3", "space_group": "Cmcm", "share_of_atoms": 0.087, "formation_energy_eV_per_atom": -0.933, "structure_is_from": "the Materials Project"}], "energy_above_that_mixture_meV_per_atom": 101}, "notes_on_the_results": {"notes": ["Through its 3 P and 3 N, V1 shares a face with 1 V, edges with 9 V, and corners with 9 V (V–N/P–V 138 to 177°). Through its 3 N, V2 shares edges with 3 V, and corners with 9 V (V–N–V 97 to 177°). That count leaves out Ga.", "In its magnetic order, a distortion shifts atoms by up to 0.01 Å, which is averaged out in the structure that is given."]}, "run_times": {"relaxation_and_ground_state": ["The learned potential PET-OMat, first guess at the structure, which DFT may not use (8 atoms): 10 s on 4 vCPUs (AMD EPYC).", "r²SCAN single point, 14 runs: from 9 s (8 atoms, 676 k-points, light settings) to 46 s (8 atoms, 1,500 k-points, spin-polarised) on 4 vCPUs, summing to 6.0 min.", "r²SCAN single point, 9 runs (16 atoms, spin-polarised): from 14 s to 39 s (both of those: 392 k-points, light settings) on 16 vCPUs, summing to 3.4 min.", "r²SCAN relaxation, 2 runs (spin-polarised): 34 s (16 atoms, 240 k-points, 5 steps) and 45 s (8 atoms, 676 k-points, 8 steps) on 16 vCPUs.", "r²SCAN single point with band energies (16 atoms, 750 k-points, bands at 227 k-points, spin-polarised): 63 s on 16 vCPUs (AMD EPYC).", "Together these used 1.9 vCPU-hours."]}}